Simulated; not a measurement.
{"material": "amorphous Sm₀.₇Ba₀.₃O₁.₃₅ on GaN", "family": "amorphous insulators on GaN and silicon carbide", "design": {"channel": "GaN", "host": "Sm", "guest": "Ba", "share": 0.3, "nitrogen": 0}, "what": "one periodic stack of amorphous Sm₀.₇Ba₀.₃O₁.₃₅ and GaN(0001), with two interfaces", "formula": "Ba12Ga120Sm28H18N120O63", "method": "Quenched from the melt with the learned potential PET-MAD, and partly relaxed in r²SCAN (our DFT code) with the channel's inner planes held. The barriers use this stack's line-up, HSE06 edges for the channel, and dielectric-dependent PBE0 edges for the vibrating glass. The channel is two mirrored halves, whose backs are capped with hydrogen and face each other across a gap.", "check_against_measurements": {"summary": "Barriers for holes were compared with 18 photoemission values from three groups, mostly of simple oxides on GaN. A change of insulator within one group's values was 0.63 eV off, against 1.03 eV for predicting no change, but among the metal oxides alone it was hardly better than predicting no change. Barriers for electrons failed the same check (1.6 eV off, no better than no change), and oxynitrides, the interface's own dipole and the other properties are unchecked.", "properties": {"barrier for holes": {"bar": "missed, with an error in a change of 0.63 eV, where 0.5 was allowed and predicting no change gives 1.03", "least_change_taken_as_resolved": "0.65 eV"}}, "failed": {"barrier for electrons": "an error in a change of 1.63 eV, against a bar of 0.50 and 1.60 for predicting no change"}}, "known_limit": "Against 12 measured cases on GaN and SiC, ten of this method's conduction edges were within about 0.8 eV, as often high as low. MgO's was about 3 eV too low, and that of an oxide of Al and Ti 1.5 eV too high. So a change in the barrier for electrons between insulators was no better than predicting none. Where our DFT code holds a lanthanide's 4f shell in the core, it uses pslibrary's PAW files with an added f projector. That projector was set by agreement with VASP, so a repeat in VASP isn't wholly independent.", "caveats": ["The learned potential treated Sm as Y. DFT has Sm with its 4f shell in the core, so the edges leave out any 4f levels.", "By our own rule, a cell is partly crystallised if its cations' strongest Bragg peak is over half a perfect crystal's. Glassy ones have 0.15 to 0.4 of it, and some lie between.", "The hybrid's gaps of these glasses can miss those of real films by about 2 eV either way. Silica's is 9.9 eV against a measured 8.9 (Afanas'ev and Stesmans, 2000), and MgO's barriers on GaN are 2.3 eV for holes and 0.1 for electrons, against a measured 1.2 and 2.8 (Supardan and colleagues, 2019)."], "quench_ps": 13.8, "partly_crystallised": false, "strongest_bragg_peak_of_the_cations": 0.249, "barriers_ev": {"electrons": 1.211, "holes": 0.243}, "r2scan_gap_at_one_k_point_ev": 1.892, "largest_force_left_ev_angstrom": 0.209, "structure_from_learned_potential": {"lattice_angstrom": [[9.567, 5.524, 0.0], [-9.567, 5.524, 0.0], [0.0, 0.0, 49.214]], "sites_fractional": [["Ga", 0.0023, 0.5011, 0.5727], ["Ga", 0.167, 0.8323, 0.5624], ["Ga", 0.0032, 0.001, 0.5714], ["Ga", 0.1706, 0.3374, 0.5717], ["Ga", 0.3387, 0.6717, 0.5712], ["Ga", 0.3299, 0.1651, 0.5719], ["Ga", 0.5021, 0.5026, 0.5602], ["Ga", 0.6695, 0.8348, 0.5716], ["Ga", 0.499, 0.9988, 0.5739], ["Ga", 0.6689, 0.3343, 0.5724], ["Ga", 0.8299, 0.6622, 0.5699], ["Ga", 0.8368, 0.1676, 0.5696], ["N", 0.1685, 0.6656, 0.557], ["N", 0.3347, 0.0012, 0.5573], ["N", 0.1669, 0.1687, 0.5575], ["N", 0.3344, 0.503, 0.5564], ["N", 0.5041, 0.8371, 0.5578], ["N", 0.5005, 0.3324, 0.5574], ["N", 0.6692, 0.6698, 0.5555], ["N", 0.8361, 0.9985, 0.5571], ["N", 0.6649, 0.1658, 0.5585], ["N", 0.8354, 0.4985, 0.5574], ["N", 0.9984, 0.8316, 0.557], ["N", 0.0049, 0.3384, 0.5575], ["Ga", 0.1663, 0.6639, 0.5169], ["Ga", 0.3363, 0.0022, 0.5171], ["Ga", 0.1664, 0.1671, 0.5181], ["Ga", 0.3303, 0.4999, 0.5165], ["Ga", 0.5011, 0.8346, 0.5183], ["Ga", 0.5005, 0.3303, 0.5169], ["Ga", 0.6694, 0.6701, 0.516], ["Ga", 0.8337, 0.9999, 0.5178], ["Ga", 0.6663, 0.1661, 0.5185], ["Ga", 0.8338, 0.499, 0.5181], ["Ga", 0.9981, 0.8337, 0.5167], ["Ga", 0.0005, 0.3341, 0.518], ["N", 0.0, 0.5, 0.5043], ["N", 0.1667, 0.8333, 0.5043], ["N", 0.0, 0.0, 0.5043], ["N", 0.1667, 0.3333, 0.5043], ["N", 0.3333, 0.6667, 0.5043], ["N", 0.3333, 0.1667, 0.5043], ["N", 0.5, 0.5, 0.5043], ["N", 0.6667, 0.8333, 0.5043], ["N", 0.5, 0.0, 0.5043], ["N", 0.6667, 0.3333, 0.5043], ["N", 0.8333, 0.6667, 0.5043], ["N", 0.8333, 0.1667, 0.5043], ["Ga", 0.0, 0.5, 0.4646], ["Ga", 0.1667, 0.8333, 0.4646], ["Ga", 0.0, 0.0, 0.4646], ["Ga", 0.1667, 0.3333, 0.4646], ["Ga", 0.3333, 0.6667, 0.4646], ["Ga", 0.3333, 0.1667, 0.4646], ["Ga", 0.5, 0.5, 0.4646], ["Ga", 0.6667, 0.8333, 0.4646], ["Ga", 0.5, 0.0, 0.4646], ["Ga", 0.6667, 0.3333, 0.4646], ["Ga", 0.8333, 0.6667, 0.4646], ["Ga", 0.8333, 0.1667, 0.4646], ["N", 0.1667, 0.6667, 0.4516], ["N", 0.3333, 1.0, 0.4516], ["N", 0.1667, 0.1667, 0.4516], ["N", 0.3333, 0.5, 0.4516], ["N", 0.5, 0.8333, 0.4516], ["N", 0.5, 0.3333, 0.4516], ["N", 0.6667, 0.6667, 0.4516], ["N", 0.8333, 1.0, 0.4516], ["N", 0.6667, 0.1667, 0.4516], ["N", 0.8333, 0.5, 0.4516], ["N", 0.0, 0.8333, 0.4516], ["N", 1.0, 0.3333, 0.4516], ["Ga", 0.1667, 0.6667, 0.4118], ["Ga", 0.3333, 1.0, 0.4118], ["Ga", 0.1667, 0.1667, 0.4118], ["Ga", 0.3333, 0.5, 0.4118], ["Ga", 0.5, 0.8333, 0.4118], ["Ga", 0.5, 0.3333, 0.4118], ["Ga", 0.6667, 0.6667, 0.4118], ["Ga", 0.8333, 1.0, 0.4118], ["Ga", 0.6667, 0.1667, 0.4118], ["Ga", 0.8333, 0.5, 0.4118], ["Ga", 0.0, 0.8333, 0.4118], ["Ga", 1.0, 0.3333, 0.4118], ["N", 0.0, 0.5, 0.3988], ["N", 0.1667, 0.8333, 0.3988], ["N", 0.0, 0.0, 0.3988], ["N", 0.1667, 0.3333, 0.3988], ["N", 0.3333, 0.6667, 0.3988], ["N", 0.3333, 0.1667, 0.3988], ["N", 0.5, 0.5, 0.3988], ["N", 0.6667, 0.8333, 0.3988], ["N", 0.5, 0.0, 0.3988], ["N", 0.6667, 0.3333, 0.3988], ["N", 0.8333, 0.6667, 0.3988], ["N", 0.8333, 0.1667, 0.3988], ["Ga", 0.0, 0.5, 0.359], ["Ga", 0.1667, 0.8333, 0.359], ["Ga", 0.0, 0.0, 0.359], ["Ga", 0.1667, 0.3333, 0.359], ["Ga", 0.3333, 0.6667, 0.359], ["Ga", 0.3333, 0.1667, 0.359], ["Ga", 0.5, 0.5, 0.359], ["Ga", 0.6667, 0.8333, 0.359], ["Ga", 0.5, 0.0, 0.359], ["Ga", 0.6667, 0.3333, 0.359], ["Ga", 0.8333, 0.6667, 0.359], ["Ga", 0.8333, 0.1667, 0.359], ["N", 0.1667, 0.6667, 0.346], ["N", 0.3333, 1.0, 0.346], ["N", 0.1667, 0.1667, 0.346], ["N", 0.3333, 0.5, 0.346], ["N", 0.5, 0.8333, 0.346], ["N", 0.5, 0.3333, 0.346], ["N", 0.6667, 0.6667, 0.346], ["N", 0.8333, 1.0, 0.346], ["N", 0.6667, 0.1667, 0.346], ["N", 0.8333, 0.5, 0.346], ["N", 0.0, 0.8333, 0.346], ["N", 1.0, 0.3333, 0.346], ["H", 0.3333, 1.0, 0.3253], ["H", 0.1667, 0.1667, 0.3253], ["H", 0.3333, 0.5, 0.3253], ["H", 0.5, 0.8333, 0.3253], ["H", 0.6667, 0.6667, 0.3253], ["H", 0.6667, 0.1667, 0.3253], ["H", 0.8333, 0.5, 0.3253], ["H", 0.0, 0.8333, 0.3253], ["H", 1.0, 0.3333, 0.3253], ["Ga", 0.0036, 0.5032, 0.9978], ["Ga", 0.1652, 0.8335, 0.0074], ["Ga", 0.9992, 0.0018, 0.9987], ["Ga", 0.1751, 0.3356, 0.9994], ["Ga", 0.3334, 0.6753, 0.9995], ["Ga", 0.3364, 0.171, 0.0001], ["Ga", 0.5056, 0.4989, 0.0006], ["Ga", 0.6642, 0.8295, 0.9999], ["Ga", 0.5037, 0.0024, 0.0075], ["Ga", 0.6742, 0.3376, 0.9987], ["Ga", 0.8333, 0.668, 0.9975], ["Ga", 0.8417, 0.169, 0.9995], ["N", 0.1665, 0.6676, 0.0138], ["N", 0.3347, 0.0005, 0.0137], ["N", 0.1672, 0.1652, 0.0133], ["N", 0.3389, 0.5084, 0.0123], ["N", 0.5011, 0.8351, 0.0142], ["N", 0.5053, 0.3321, 0.0136], ["N", 0.6703, 0.6672, 0.0135], ["N", 0.8318, 0.9979, 0.0128], ["N", 0.6716, 0.169, 0.0128], ["N", 0.8389, 0.5045, 0.0122], ["N", 0.9995, 0.8352, 0.0129], ["N", 0.0066, 0.3387, 0.0125], ["Ga", 0.1662, 0.6641, 0.0536], ["Ga", 0.3334, 0.0017, 0.0545], ["Ga", 0.1661, 0.1665, 0.0525], ["Ga", 0.3341, 0.5006, 0.0522], ["Ga", 0.5004, 0.8314, 0.0538], ["Ga", 0.5014, 0.3338, 0.0527], ["Ga", 0.6674, 0.6663, 0.0526], ["Ga", 0.8331, 0.9997, 0.0523], ["Ga", 0.67, 0.1698, 0.0533], ["Ga", 0.8346, 0.5013, 0.0518], ["Ga", 0.9969, 0.8333, 0.0531], ["Ga", 0.0016, 0.3346, 0.0521], ["N", 0.0, 0.5, 0.0658], ["N", 0.1667, 0.8333, 0.0658], ["N", 0.0, 0.0, 0.0658], ["N", 0.1667, 0.3333, 0.0658], ["N", 0.3333, 0.6667, 0.0658], ["N", 0.3333, 0.1667, 0.0658], ["N", 0.5, 0.5, 0.0658], ["N", 0.6667, 0.8333, 0.0658], ["N", 0.5, 0.0, 0.0658], ["N", 0.6667, 0.3333, 0.0658], ["N", 0.8333, 0.6667, 0.0658], ["N", 0.8333, 0.1667, 0.0658], ["Ga", 0.0, 0.5, 0.1055], ["Ga", 0.1667, 0.8333, 0.1055], ["Ga", 0.0, 0.0, 0.1055], ["Ga", 0.1667, 0.3333, 0.1055], ["Ga", 0.3333, 0.6667, 0.1055], ["Ga", 0.3333, 0.1667, 0.1055], ["Ga", 0.5, 0.5, 0.1055], ["Ga", 0.6667, 0.8333, 0.1055], ["Ga", 0.5, 0.0, 0.1055], ["Ga", 0.6667, 0.3333, 0.1055], ["Ga", 0.8333, 0.6667, 0.1055], ["Ga", 0.8333, 0.1667, 0.1055], ["N", 0.1667, 0.6667, 0.1186], ["N", 0.3333, 1.0, 0.1186], ["N", 0.1667, 0.1667, 0.1186], ["N", 0.3333, 0.5, 0.1186], ["N", 0.5, 0.8333, 0.1186], ["N", 0.5, 0.3333, 0.1186], ["N", 0.6667, 0.6667, 0.1186], ["N", 0.8333, 1.0, 0.1186], ["N", 0.6667, 0.1667, 0.1186], ["N", 0.8333, 0.5, 0.1186], ["N", 0.0, 0.8333, 0.1186], ["N", 1.0, 0.3333, 0.1186], ["Ga", 0.1667, 0.6667, 0.1583], ["Ga", 0.3333, 1.0, 0.1583], ["Ga", 0.1667, 0.1667, 0.1583], ["Ga", 0.3333, 0.5, 0.1583], ["Ga", 0.5, 0.8333, 0.1583], ["Ga", 0.5, 0.3333, 0.1583], ["Ga", 0.6667, 0.6667, 0.1583], ["Ga", 0.8333, 1.0, 0.1583], ["Ga", 0.6667, 0.1667, 0.1583], ["Ga", 0.8333, 0.5, 0.1583], ["Ga", 0.0, 0.8333, 0.1583], ["Ga", 1.0, 0.3333, 0.1583], ["N", 0.0, 0.5, 0.1713], ["N", 0.1667, 0.8333, 0.1713], ["N", 0.0, 0.0, 0.1713], ["N", 0.1667, 0.3333, 0.1713], ["N", 0.3333, 0.6667, 0.1713], ["N", 0.3333, 0.1667, 0.1713], ["N", 0.5, 0.5, 0.1713], ["N", 0.6667, 0.8333, 0.1713], ["N", 0.5, 0.0, 0.1713], ["N", 0.6667, 0.3333, 0.1713], ["N", 0.8333, 0.6667, 0.1713], ["N", 0.8333, 0.1667, 0.1713], ["Ga", 0.0, 0.5, 0.2111], ["Ga", 0.1667, 0.8333, 0.2111], ["Ga", 0.0, 0.0, 0.2111], ["Ga", 0.1667, 0.3333, 0.2111], ["Ga", 0.3333, 0.6667, 0.2111], ["Ga", 0.3333, 0.1667, 0.2111], ["Ga", 0.5, 0.5, 0.2111], ["Ga", 0.6667, 0.8333, 0.2111], ["Ga", 0.5, 0.0, 0.2111], ["Ga", 0.6667, 0.3333, 0.2111], ["Ga", 0.8333, 0.6667, 0.2111], ["Ga", 0.8333, 0.1667, 0.2111], ["N", 0.1667, 0.6667, 0.2241], ["N", 0.3333, 1.0, 0.2241], ["N", 0.1667, 0.1667, 0.2241], ["N", 0.3333, 0.5, 0.2241], ["N", 0.5, 0.8333, 0.2241], ["N", 0.5, 0.3333, 0.2241], ["N", 0.6667, 0.6667, 0.2241], ["N", 0.8333, 1.0, 0.2241], ["N", 0.6667, 0.1667, 0.2241], ["N", 0.8333, 0.5, 0.2241], ["N", 0.0, 0.8333, 0.2241], ["N", 1.0, 0.3333, 0.2241], ["H", 0.3333, 1.0, 0.2448], ["H", 0.1667, 0.1667, 0.2448], ["H", 0.3333, 0.5, 0.2448], ["H", 0.5, 0.8333, 0.2448], ["H", 0.6667, 0.6667, 0.2448], ["H", 0.6667, 0.1667, 0.2448], ["H", 0.8333, 0.5, 0.2448], ["H", 0.0, 0.8333, 0.2448], ["H", 1.0, 0.3333, 0.2448], ["Ba", 0.9215, 0.1958, 0.7006], ["O", 0.4774, 0.0228, 0.6793], ["Sm", 0.3885, 0.0818, 0.889], ["Sm", 0.3642, 0.8124, 0.701], ["O", 0.1047, 0.3469, 0.8567], ["Ba", 0.9731, 0.6128, 0.6981], ["O", 0.1977, 0.3302, 0.963], ["O", 0.3347, 0.7161, 0.9632], ["O", 0.7187, 0.7799, 0.8497], ["O", 0.9477, 0.4345, 0.7381], ["O", 0.8641, 0.3272, 0.9136], ["O", 0.2208, 0.7042, 0.6693], ["Sm", 0.862, 0.7389, 0.8196], ["O", 0.4417, 0.4484, 0.8568], ["Sm", 0.1836, 0.5281, 0.7397], ["O", 0.8056, 0.2635, 0.7983], ["O", 0.5065, 0.1943, 0.8521], ["Sm", 0.2642, 0.3834, 0.8866], ["O", 0.0283, 0.6263, 0.9019], ["O", 0.9158, 0.7123, 0.6581], ["O", 0.0177, 0.9919, 0.6087], ["Sm", 0.3527, 0.4253, 0.6961], ["O", 0.1939, 0.3567, 0.6088], ["O", 0.51, 0.4836, 0.9638], ["O", 0.5466, 0.968, 0.792], ["O", 0.8599, 0.1776, 0.963], ["Ba", 0.2785, 0.9862, 0.6413], ["Sm", 0.6534, 0.5964, 0.8784], ["Sm", 0.5428, 0.8365, 0.8797], ["O", 0.1685, 0.34, 0.7219], ["Sm", 0.5359, 0.3797, 0.8259], ["Sm", 0.4382, 0.6075, 0.9442], ["Sm", 0.8451, 0.5221, 0.6328], ["O", 0.0303, 0.5276, 0.9606], ["O", 0.6831, 0.0187, 0.8485], ["Ba", 0.9102, 0.4131, 0.8668], ["O", 0.5377, 0.2364, 0.7934], ["Ba", 0.2269, 0.8686, 0.7775], ["O", 0.2049, 0.7446, 0.7307], ["Ba", 0.5131, 0.8087, 0.6408], ["O", 0.3503, 0.257, 0.9068], ["O", 0.4789, 0.9875, 0.6107], ["Ba", 0.2874, 0.5022, 0.8203], ["O", 0.3443, 0.1565, 0.964], ["Ba", 0.4547, 0.4042, 0.6266], ["O", 0.729, 0.9736, 0.9093], ["Sm", 0.7092, 0.1354, 0.931], ["Sm", 0.1738, 0.1246, 0.9367], ["O", 0.0364, 0.8871, 0.8435], ["O", 0.6991, 0.3389, 0.962], ["O", 0.3801, 0.5436, 0.659], ["O", 0.3361, 0.6666, 0.6074], ["Ba", 0.979, 0.0771, 0.7731], ["Sm", 0.6229, 0.8479, 0.8179], ["Sm", 0.8527, 0.8363, 0.6336], ["Sm", 0.4187, 0.2616, 0.7607], ["O", 0.7901, 0.0609, 0.7434], ["O", 0.808, 0.6539, 0.6063], ["Ba", 0.6885, 0.1675, 0.6387], ["Sm", 0.9356, 0.4741, 0.7803], ["O", 0.5082, 0.4129, 0.7239], ["O", 0.627, 0.7981, 0.9637], ["O", 0.1789, 0.9602, 0.9105], ["Sm", 0.0375, 0.8099, 0.8833], ["O", 0.1517, 0.5335, 0.7822], ["O", 0.8669, 0.0113, 0.6584], ["O", 0.4375, 0.7338, 0.8411], ["Sm", 0.8556, 0.5258, 0.9346], ["O", 0.6767, 0.8152, 0.608], ["O", 0.5248, 0.1369, 0.9211], ["O", 0.3821, 0.2653, 0.6723], ["O", 0.2123, 0.0872, 0.7675], ["O", 0.7474, 0.5292, 0.841], ["O", 0.6706, 0.3509, 0.6094], ["Sm", 0.2253, 0.7157, 0.9247], ["O", 0.2408, 0.5285, 0.9167], ["Sm", 0.5191, 0.3209, 0.9377], ["O", 0.5219, 0.1607, 0.7363], ["Sm", 0.8022, 0.8482, 0.9371], ["O", 0.9652, 0.6781, 0.7886], ["O", 0.3704, 0.8614, 0.895], ["Sm", 0.1874, 0.5278, 0.638], ["O", 0.3314, 0.1668, 0.6081], ["O", 0.8411, 0.6821, 0.9607], ["O", 0.5363, 0.6644, 0.9052], ["Ba", 0.5959, 0.6468, 0.7515], ["Sm", 0.542, 0.2507, 0.6951], ["O", 0.0301, 0.3387, 0.6583], ["Sm", 0.6647, 0.1314, 0.7616], ["O", 0.8509, 0.7747, 0.9004], ["Sm", 0.0445, 0.3496, 0.9384], ["O", 0.4672, 0.4542, 0.7887], ["O", 0.0137, 0.5236, 0.6099], ["O", 0.6786, 0.466, 0.9087], ["O", 0.7742, 0.829, 0.7908], ["O", 0.8565, 0.1689, 0.6058], ["Ba", 0.9195, 0.0547, 0.8692], ["O", 0.4026, 0.6441, 0.7203], ["Sm", 0.6119, 0.1338, 0.8229], ["Sm", 0.0157, 0.1779, 0.6302], ["O", 0.739, 0.3808, 0.6721], ["O", 0.9878, 0.988, 0.9618], ["O", 0.0776, 0.2127, 0.9099]]}, "structure_after_r2scan": {"lattice_angstrom": [[9.567, 5.524, 0.0], [-9.567, 5.524, 0.0], [0.0, 0.0, 49.214]], "sites_fractional": [["Ga", 0.0007, 0.4998, 0.5722], ["Ga", 0.1666, 0.8318, 0.5626], ["Ga", 0.0003, 0.9954, 0.5715], ["Ga", 0.1695, 0.3381, 0.5708], ["Ga", 0.3381, 0.6715, 0.5711], ["Ga", 0.3259, 0.165, 0.5719], ["Ga", 0.5018, 0.5023, 0.5607], ["Ga", 0.666, 0.8336, 0.5712], ["Ga", 0.4994, 0.9979, 0.5725], ["Ga", 0.6684, 0.3325, 0.5723], ["Ga", 0.8291, 0.6606, 0.5701], ["Ga", 0.8451, 0.1684, 0.5706], ["N", 0.1673, 0.665, 0.5569], ["N", 0.3336, 0.0021, 0.5572], ["N", 0.1621, 0.1662, 0.5573], ["N", 0.335, 0.504, 0.556], ["N", 0.5021, 0.8359, 0.557], ["N", 0.499, 0.3309, 0.5575], ["N", 0.6688, 0.6693, 0.5557], ["N", 0.8352, 0.9963, 0.5573], ["N", 0.6703, 0.1659, 0.5589], ["N", 0.8337, 0.4971, 0.5573], ["N", 0.9972, 0.8286, 0.5567], ["N", 0.0057, 0.3398, 0.5568], ["Ga", 0.1661, 0.6638, 0.5171], ["Ga", 0.3359, 0.0022, 0.5172], ["Ga", 0.1654, 0.1666, 0.5181], ["Ga", 0.3307, 0.5003, 0.5165], ["Ga", 0.5007, 0.8342, 0.518], ["Ga", 0.5003, 0.3303, 0.5172], ["Ga", 0.6694, 0.6701, 0.5163], ["Ga", 0.8337, 0.9998, 0.5181], ["Ga", 0.6677, 0.1663, 0.5189], ["Ga", 0.8337, 0.499, 0.5181], ["Ga", 0.9979, 0.8333, 0.5168], ["Ga", 0.0004, 0.3342, 0.5178], ["N", 0.0, 0.5, 0.5043], ["N", 0.1667, 0.8333, 0.5043], ["N", 0.0, 0.0, 0.5043], ["N", 0.1667, 0.3333, 0.5043], ["N", 0.3333, 0.6667, 0.5043], ["N", 0.3333, 0.1667, 0.5043], ["N", 0.5, 0.5, 0.5043], ["N", 0.6667, 0.8333, 0.5043], ["N", 0.5, 0.0, 0.5043], ["N", 0.6667, 0.3333, 0.5043], ["N", 0.8333, 0.6667, 0.5043], ["N", 0.8333, 0.1667, 0.5043], ["Ga", 0.0, 0.5, 0.4646], ["Ga", 0.1667, 0.8333, 0.4646], ["Ga", 0.0, 0.0, 0.4646], ["Ga", 0.1667, 0.3333, 0.4646], ["Ga", 0.3333, 0.6667, 0.4646], ["Ga", 0.3333, 0.1667, 0.4646], ["Ga", 0.5, 0.5, 0.4646], ["Ga", 0.6667, 0.8333, 0.4646], ["Ga", 0.5, 0.0, 0.4646], ["Ga", 0.6667, 0.3333, 0.4646], ["Ga", 0.8333, 0.6667, 0.4646], ["Ga", 0.8333, 0.1667, 0.4646], ["N", 0.1667, 0.6667, 0.4516], ["N", 0.3333, 1.0, 0.4516], ["N", 0.1667, 0.1667, 0.4516], ["N", 0.3333, 0.5, 0.4516], ["N", 0.5, 0.8333, 0.4516], ["N", 0.5, 0.3333, 0.4516], ["N", 0.6667, 0.6667, 0.4516], ["N", 0.8333, 1.0, 0.4516], ["N", 0.6667, 0.1667, 0.4516], ["N", 0.8333, 0.5, 0.4516], ["N", 0.0, 0.8333, 0.4516], ["N", 1.0, 0.3333, 0.4516], ["Ga", 0.1667, 0.6667, 0.4118], ["Ga", 0.3333, 1.0, 0.4118], ["Ga", 0.1667, 0.1667, 0.4118], ["Ga", 0.3333, 0.5, 0.4118], ["Ga", 0.5, 0.8333, 0.4118], ["Ga", 0.5, 0.3333, 0.4118], ["Ga", 0.6667, 0.6667, 0.4118], ["Ga", 0.8333, 1.0, 0.4118], ["Ga", 0.6667, 0.1667, 0.4118], ["Ga", 0.8333, 0.5, 0.4118], ["Ga", 0.0, 0.8333, 0.4118], ["Ga", 1.0, 0.3333, 0.4118], ["N", 0.0, 0.5, 0.3988], ["N", 0.1667, 0.8333, 0.3988], ["N", 0.0, 0.0, 0.3988], ["N", 0.1667, 0.3333, 0.3988], ["N", 0.3333, 0.6667, 0.3988], ["N", 0.3333, 0.1667, 0.3988], ["N", 0.5, 0.5, 0.3988], ["N", 0.6667, 0.8333, 0.3988], ["N", 0.5, 0.0, 0.3988], ["N", 0.6667, 0.3333, 0.3988], ["N", 0.8333, 0.6667, 0.3988], ["N", 0.8333, 0.1667, 0.3988], ["Ga", 0.0, 0.5, 0.359], ["Ga", 0.1667, 0.8333, 0.359], ["Ga", 0.0, 0.0, 0.359], ["Ga", 0.1667, 0.3333, 0.359], ["Ga", 0.3333, 0.6667, 0.359], ["Ga", 0.3333, 0.1667, 0.359], ["Ga", 0.5, 0.5, 0.359], ["Ga", 0.6667, 0.8333, 0.359], ["Ga", 0.5, 0.0, 0.359], ["Ga", 0.6667, 0.3333, 0.359], ["Ga", 0.8333, 0.6667, 0.359], ["Ga", 0.8333, 0.1667, 0.359], ["N", 0.1667, 0.6667, 0.346], ["N", 0.3333, 1.0, 0.346], ["N", 0.1667, 0.1667, 0.346], ["N", 0.3333, 0.5, 0.346], ["N", 0.5, 0.8333, 0.346], ["N", 0.5, 0.3333, 0.346], ["N", 0.6667, 0.6667, 0.346], ["N", 0.8333, 1.0, 0.346], ["N", 0.6667, 0.1667, 0.346], ["N", 0.8333, 0.5, 0.346], ["N", 0.0, 0.8333, 0.346], ["N", 1.0, 0.3333, 0.346], ["H", 0.3333, 1.0, 0.3253], ["H", 0.1667, 0.1667, 0.3253], ["H", 0.3333, 0.5, 0.3253], ["H", 0.5, 0.8333, 0.3253], ["H", 0.6667, 0.6667, 0.3253], ["H", 0.6667, 0.1667, 0.3253], ["H", 0.8333, 0.5, 0.3253], ["H", 0.0, 0.8333, 0.3253], ["H", 1.0, 0.3333, 0.3253], ["Ga", 0.9999, 0.5013, 0.9979], ["Ga", 0.1641, 0.8324, 0.007], ["Ga", 0.9949, 0.9992, 0.9992], ["Ga", 0.1747, 0.3359, 0.9986], ["Ga", 0.3304, 0.6763, 0.9996], ["Ga", 0.332, 0.1673, 0.9996], ["Ga", 0.5054, 0.4984, 0.0001], ["Ga", 0.6603, 0.8274, 0.9995], ["Ga", 0.5014, 0.0009, 0.0076], ["Ga", 0.6685, 0.3331, 0.9983], ["Ga", 0.8312, 0.6665, 0.9976], ["Ga", 0.8369, 0.1647, 0.9997], ["N", 0.1627, 0.6655, 0.014], ["N", 0.3328, 0.9996, 0.014], ["N", 0.1645, 0.165, 0.0129], ["N", 0.3383, 0.5087, 0.0118], ["N", 0.4985, 0.8337, 0.0144], ["N", 0.5007, 0.3293, 0.0133], ["N", 0.6687, 0.6665, 0.0134], ["N", 0.828, 0.9948, 0.0132], ["N", 0.6694, 0.1676, 0.0132], ["N", 0.8339, 0.5008, 0.012], ["N", 0.9981, 0.8334, 0.0129], ["N", 0.0046, 0.3361, 0.0119], ["Ga", 0.1657, 0.6641, 0.0535], ["Ga", 0.3331, 0.0016, 0.0543], ["Ga", 0.1658, 0.1667, 0.0522], ["Ga", 0.3341, 0.5007, 0.0518], ["Ga", 0.5004, 0.8313, 0.0538], ["Ga", 0.5008, 0.3333, 0.0524], ["Ga", 0.6672, 0.6664, 0.0524], ["Ga", 0.8324, 0.9991, 0.0524], ["Ga", 0.6697, 0.1696, 0.0533], ["Ga", 0.8337, 0.5007, 0.0517], ["Ga", 0.9968, 0.833, 0.053], ["Ga", 0.0015, 0.3343, 0.0517], ["N", 0.0, 0.5, 0.0658], ["N", 0.1667, 0.8333, 0.0658], ["N", 0.0, 0.0, 0.0658], ["N", 0.1667, 0.3333, 0.0658], ["N", 0.3333, 0.6667, 0.0658], ["N", 0.3333, 0.1667, 0.0658], ["N", 0.5, 0.5, 0.0658], ["N", 0.6667, 0.8333, 0.0658], ["N", 0.5, 0.0, 0.0658], ["N", 0.6667, 0.3333, 0.0658], ["N", 0.8333, 0.6667, 0.0658], ["N", 0.8333, 0.1667, 0.0658], ["Ga", 0.0, 0.5, 0.1055], ["Ga", 0.1667, 0.8333, 0.1055], ["Ga", 0.0, 0.0, 0.1055], ["Ga", 0.1667, 0.3333, 0.1055], ["Ga", 0.3333, 0.6667, 0.1055], ["Ga", 0.3333, 0.1667, 0.1055], ["Ga", 0.5, 0.5, 0.1055], ["Ga", 0.6667, 0.8333, 0.1055], ["Ga", 0.5, 0.0, 0.1055], ["Ga", 0.6667, 0.3333, 0.1055], ["Ga", 0.8333, 0.6667, 0.1055], ["Ga", 0.8333, 0.1667, 0.1055], ["N", 0.1667, 0.6667, 0.1186], ["N", 0.3333, 1.0, 0.1186], ["N", 0.1667, 0.1667, 0.1186], ["N", 0.3333, 0.5, 0.1186], ["N", 0.5, 0.8333, 0.1186], ["N", 0.5, 0.3333, 0.1186], ["N", 0.6667, 0.6667, 0.1186], ["N", 0.8333, 1.0, 0.1186], ["N", 0.6667, 0.1667, 0.1186], ["N", 0.8333, 0.5, 0.1186], ["N", 0.0, 0.8333, 0.1186], ["N", 1.0, 0.3333, 0.1186], ["Ga", 0.1667, 0.6667, 0.1583], ["Ga", 0.3333, 1.0, 0.1583], ["Ga", 0.1667, 0.1667, 0.1583], ["Ga", 0.3333, 0.5, 0.1583], ["Ga", 0.5, 0.8333, 0.1583], ["Ga", 0.5, 0.3333, 0.1583], ["Ga", 0.6667, 0.6667, 0.1583], ["Ga", 0.8333, 1.0, 0.1583], ["Ga", 0.6667, 0.1667, 0.1583], ["Ga", 0.8333, 0.5, 0.1583], ["Ga", 0.0, 0.8333, 0.1583], ["Ga", 1.0, 0.3333, 0.1583], ["N", 0.0, 0.5, 0.1713], ["N", 0.1667, 0.8333, 0.1713], ["N", 0.0, 0.0, 0.1713], ["N", 0.1667, 0.3333, 0.1713], ["N", 0.3333, 0.6667, 0.1713], ["N", 0.3333, 0.1667, 0.1713], ["N", 0.5, 0.5, 0.1713], ["N", 0.6667, 0.8333, 0.1713], ["N", 0.5, 0.0, 0.1713], ["N", 0.6667, 0.3333, 0.1713], ["N", 0.8333, 0.6667, 0.1713], ["N", 0.8333, 0.1667, 0.1713], ["Ga", 0.0, 0.5, 0.2111], ["Ga", 0.1667, 0.8333, 0.2111], ["Ga", 0.0, 0.0, 0.2111], ["Ga", 0.1667, 0.3333, 0.2111], ["Ga", 0.3333, 0.6667, 0.2111], ["Ga", 0.3333, 0.1667, 0.2111], ["Ga", 0.5, 0.5, 0.2111], ["Ga", 0.6667, 0.8333, 0.2111], ["Ga", 0.5, 0.0, 0.2111], ["Ga", 0.6667, 0.3333, 0.2111], ["Ga", 0.8333, 0.6667, 0.2111], ["Ga", 0.8333, 0.1667, 0.2111], ["N", 0.1667, 0.6667, 0.2241], ["N", 0.3333, 1.0, 0.2241], ["N", 0.1667, 0.1667, 0.2241], ["N", 0.3333, 0.5, 0.2241], ["N", 0.5, 0.8333, 0.2241], ["N", 0.5, 0.3333, 0.2241], ["N", 0.6667, 0.6667, 0.2241], ["N", 0.8333, 1.0, 0.2241], ["N", 0.6667, 0.1667, 0.2241], ["N", 0.8333, 0.5, 0.2241], ["N", 0.0, 0.8333, 0.2241], ["N", 1.0, 0.3333, 0.2241], ["H", 0.3333, 1.0, 0.2448], ["H", 0.1667, 0.1667, 0.2448], ["H", 0.3333, 0.5, 0.2448], ["H", 0.5, 0.8333, 0.2448], ["H", 0.6667, 0.6667, 0.2448], ["H", 0.6667, 0.1667, 0.2448], ["H", 0.8333, 0.5, 0.2448], ["H", 0.0, 0.8333, 0.2448], ["H", 1.0, 0.3333, 0.2448], ["Ba", 0.8887, 0.195, 0.6959], ["O", 0.4652, 0.011, 0.6735], ["Sm", 0.3649, 0.0698, 0.8832], ["Sm", 0.3322, 0.807, 0.7019], ["O", 0.0692, 0.3248, 0.8549], ["Ba", 0.8964, 0.6031, 0.7078], ["O", 0.2047, 0.3418, 0.9619], ["O", 0.3227, 0.7189, 0.9636], ["O", 0.6859, 0.7599, 0.8452], ["O", 0.8815, 0.3907, 0.7369], ["O", 0.8355, 0.3012, 0.9132], ["O", 0.2166, 0.7109, 0.6652], ["Sm", 0.8303, 0.7282, 0.8126], ["O", 0.4147, 0.4302, 0.8524], ["Sm", 0.1318, 0.5021, 0.7397], ["O", 0.7961, 0.2017, 0.792], ["O", 0.4656, 0.1731, 0.843], ["Sm", 0.2447, 0.3795, 0.8841], ["O", 0.0035, 0.6045, 0.8996], ["O", 0.8623, 0.6849, 0.6627], ["O", 0.013, 0.966, 0.6082], ["Sm", 0.2998, 0.3934, 0.6926], ["O", 0.2049, 0.3692, 0.607], ["O", 0.5131, 0.4816, 0.9636], ["O", 0.4976, 0.9474, 0.7874], ["O", 0.8427, 0.1594, 0.9634], ["Ba", 0.2726, 0.967, 0.6373], ["Sm", 0.6291, 0.5748, 0.8749], ["Sm", 0.5044, 0.8039, 0.8766], ["O", 0.121, 0.3023, 0.7266], ["Sm", 0.5153, 0.372, 0.82], ["Sm", 0.4078, 0.5857, 0.9447], ["Sm", 0.8368, 0.5118, 0.6349], ["O", 0.0177, 0.5225, 0.9608], ["O", 0.6376, 0.9869, 0.8458], ["Ba", 0.8807, 0.3915, 0.8667], ["O", 0.5872, 0.2754, 0.7839], ["Ba", 0.1756, 0.8383, 0.7754], ["O", 0.1458, 0.7184, 0.7278], ["Ba", 0.5024, 0.806, 0.6435], ["O", 0.3294, 0.2421, 0.9035], ["O", 0.4789, 0.9904, 0.6088], ["Ba", 0.2323, 0.4588, 0.8151], ["O", 0.327, 0.1371, 0.9637], ["Ba", 0.4582, 0.4065, 0.6264], ["O", 0.7005, 0.9467, 0.9065], ["Sm", 0.6779, 0.104, 0.9312], ["Sm", 0.1544, 0.103, 0.9344], ["O", 0.0134, 0.8748, 0.8371], ["O", 0.6802, 0.319, 0.9617], ["O", 0.3915, 0.5508, 0.6582], ["O", 0.3336, 0.6764, 0.6071], ["Ba", 0.9611, 0.0842, 0.7647], ["Sm", 0.5692, 0.8128, 0.8128], ["Sm", 0.832, 0.8278, 0.6347], ["Sm", 0.3953, 0.2434, 0.7564], ["O", 0.7517, 0.0192, 0.7335], ["O", 0.8002, 0.6462, 0.6062], ["Ba", 0.6958, 0.1497, 0.6346], ["Sm", 0.8566, 0.4331, 0.7795], ["O", 0.4778, 0.3873, 0.7193], ["O", 0.6117, 0.7929, 0.9636], ["O", 0.1525, 0.9345, 0.9078], ["Sm", 0.0147, 0.7878, 0.8775], ["O", 0.0908, 0.5197, 0.7826], ["O", 0.8653, 0.0233, 0.6564], ["O", 0.385, 0.6882, 0.8384], ["Sm", 0.8372, 0.5131, 0.9338], ["O", 0.6614, 0.8156, 0.6077], ["O", 0.5038, 0.1233, 0.9164], ["O", 0.3475, 0.2409, 0.6677], ["O", 0.1878, 0.0711, 0.7681], ["O", 0.7365, 0.5137, 0.8359], ["O", 0.6633, 0.34, 0.6093], ["Sm", 0.202, 0.7179, 0.9246], ["O", 0.2143, 0.5228, 0.9158], ["Sm", 0.5, 0.3077, 0.9357], ["O", 0.4641, 0.1064, 0.7311], ["Sm", 0.7886, 0.8377, 0.9361], ["O", 0.8994, 0.6535, 0.7762], ["O", 0.3392, 0.8458, 0.891], ["Sm", 0.1858, 0.5268, 0.6377], ["O", 0.3087, 0.1677, 0.608], ["O", 0.8342, 0.6772, 0.9608], ["O", 0.4941, 0.621, 0.9028], ["Ba", 0.5656, 0.6338, 0.7456], ["Sm", 0.5154, 0.2269, 0.6909], ["O", 0.1019, 0.3308, 0.6647], ["Sm", 0.6376, 0.1016, 0.7544], ["O", 0.8293, 0.7584, 0.8971], ["Sm", 0.0237, 0.335, 0.9379], ["O", 0.4306, 0.4388, 0.784], ["O", 0.0069, 0.5154, 0.6094], ["O", 0.6639, 0.4427, 0.9047], ["O", 0.7237, 0.8047, 0.7846], ["O", 0.8949, 0.1779, 0.6059], ["Ba", 0.8853, 0.0335, 0.8654], ["O", 0.3553, 0.6252, 0.7203], ["Sm", 0.597, 0.1187, 0.8173], ["Sm", 0.0618, 0.172, 0.6311], ["O", 0.7364, 0.3533, 0.6718], ["O", 0.9739, 0.9796, 0.9626], ["O", 0.0532, 0.1933, 0.9084]]}, "definitions": "The barrier for holes is the channel's valence edge less the insulator's, and that for electrons is the insulator's conduction edge less the channel's. By our own rule, the glass's valence edge passes over one filled level for every 20 anions, which in oxides usually puts it 0.2 to 0.7 eV under the highest, and with nitrogen can put it further. Its conduction edge passes over up to as many empty levels that are spread over fewer than ten atoms.", "run_times": ["r²SCAN and HSE06 on the channel's crystal in our DFT code (4 atoms): 11 s on 16 vCPUs (Intel Xeon).", "melt, quench and vibrations of the glass with PET-MAD, 6 runs (94 atoms): 1,193 to 1,741 s each on 4 vCPUs (AMD EPYC, Intel Xeon).", "r²SCAN relaxation of the glass in our DFT code, 6 runs (94 atoms): 226 to 768 s each on 16 vCPUs (AMD EPYC, Intel Xeon).", "levels of the glass in our DFT code, once with HSE06 and twice with dielectric-dependent PBE0, 6 runs (94 atoms): 288 to 806 s each on 16 vCPUs (AMD EPYC, Intel Xeon).", "melt and quench of the insulator on the channel with PET-MAD, 10 runs (271 atoms): 1,012 to 1,721 s each on 16 vCPUs (AMD EPYC).", "r²SCAN relaxation of the stack in our DFT code, 10 runs (361 atoms): 541 to 1,032 s each on 16 vCPUs (AMD EPYC)."]}